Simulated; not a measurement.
{"formula": "CaHPO4·2H2O", "space_group": "Cc", "property": "Seebeck coefficient against doping and temperature", "of": {"carriers": "electrons"}, "method": {"name": "Boltzmann equation at a constant relaxation time, on r²SCAN's bands with spin–orbit coupling and without rVV10", "program": "The DFT code and BoltzTraP2 26.3.1", "known_error": "In our only tests with gaps over 1 eV in r²SCAN, on three oxides and TiCoSb, whose gaps reach 2.2 eV, it fell short of all 14 measured coefficients, typically by a third."}, "notes": ["BoltzTraP2 interpolated the bands from 140 k-points that symmetry leaves distinct, and misses further points near the edges by about 1 meV.", "Each mass is that of one parabolic band with as many electrons and the same conductivity or Seebeck coefficient.", "The values without an axis are for grains of all orientations side by side. In so low a symmetry the axes are the conductivity's principal ones, which are found anew at each doping and temperature.", "While one sign of carrier conducts, the coefficient depends on how the relaxation time changes with energy, and not on its length. The second set of values has scattering in proportion to the density of states, which in doped crystals missed measurements by more, nearly always falling short, and sometimes had the wrong sign.", "The highest power factor is sought among the dopings of 10¹⁷ to 10²¹ per cm³ that give the coefficient the carriers' own sign, and leave the Fermi level within 0.5 eV of the gap.", "Doping only moves the Fermi level in the static crystal's bands, which is crude at 10²¹ per cm³. Phonon drag and polarons are left out, and whether the crystal can be so doped or so heated isn't calculated.", "The remaining notes are on the crystal's structure and ground state.", "The gap in r²SCAN+rVV10 is typically 20 to 30% too narrow, by our tests."], "caution": "Some of these results are doubtful; see the notes after them.", "values": {"net_doping_per_cm3": [1e+18, 1e+19, 1e+20, 1e+21], "seebeck_coefficient_microvolt_per_K": {"300 K": [-406, -215, -69, null], "600 K": [-496, -300, -126, null], "900 K": [-549, -352, -168, null]}, "seebeck_coefficient_with_scattering_by_density_of_states_microvolt_per_K": {"300 K": [-357, -172, -45, null], "600 K": [-448, -254, -90, null], "900 K": [-500, -304, -126, null]}, "seebeck_coefficient_by_axis_microvolt_per_K": {"best conducting": {"300 K": [-406, -215, -70, null], "600 K": [-496, -301, -126, null], "900 K": [-550, -353, -168, null]}, "second": {"300 K": [-406, -215, -69, null], "600 K": [-496, -300, -126, null], "900 K": [-549, -352, -168, null]}, "third": {"300 K": [-406, -215, -69, null], "600 K": [-496, -300, -126, null], "900 K": [-549, -352, -168, null]}}, "conductivity_over_relaxation_time_1e18_per_ohm_m_s": {"300 K": [0.055, 0.55, 5.3, null], "600 K": [0.054, 0.53, 5.2, null], "900 K": [0.052, 0.52, 5.1, null]}, "conductivity_over_relaxation_time_by_axis_1e18_per_ohm_m_s": {"best conducting": {"300 K": [0.058, 0.58, 5.6, null], "600 K": [0.057, 0.57, 5.5, null], "900 K": [0.055, 0.55, 5.4, null]}, "second": {"300 K": [0.055, 0.55, 5.2, null], "600 K": [0.053, 0.53, 5.2, null], "900 K": [0.052, 0.52, 5.1, null]}, "third": {"300 K": [0.052, 0.52, 5.0, null], "600 K": [0.051, 0.51, 4.9, null], "900 K": [0.05, 0.49, 4.8, null]}}, "fermi_level_above_the_conduction_band_bottom_eV": {"300 K": [-0.06, 0.01, 0.15, null], "600 K": [-0.17, -0.04, 0.13, null], "900 K": [-0.3, -0.12, 0.11, null]}, "conductivity_mass_in_electron_masses": {"300 K": [0.51, 0.52, 0.53, null], "600 K": [0.53, 0.53, 0.54, null], "900 K": [0.54, 0.54, 0.55, null]}, "seebeck_mass_in_electron_masses": {"300 K": [0.51, 0.51, 0.51, null], "600 K": [0.51, 0.51, 0.52, null], "900 K": [0.51, 0.52, 0.52, null]}, "highest_power_factor_over_relaxation_time_1e10_W_per_m_K2_s": {"300 K": 3.0, "600 K": 8.3, "900 K": 15}, "doping_at_that_power_factor_per_cm3": {"300 K": 3e+19, "600 K": 9e+19, "900 K": 2e+20}, "seebeck_coefficient_at_that_power_factor_microvolt_per_K": {"300 K": -129, "600 K": -131, "900 K": -134}, "gap_of_these_bands_eV": 6.23}, "structure": {"cell": {"a": 6.279, "b": 15.057, "c": 5.773, "beta": 119.43}, "sites": [["Ca", "4a", 0, 0.171, 0], ["H", "4a", 0.0973, 0.4341, 0.0972], ["H", "4a", 0.2435, 0.0867, 0.5341], ["H", "4a", 0.2494, 0.0079, 0.3588], ["H", "4a", 0.2663, 0.4874, 0.753], ["H", "4a", 0.2919, 0.3296, 0.8895], ["P", "4a", 0.4823, 0.1771, 0.9857], ["O", "4a", 0.0731, 0.2822, 0.3099], ["O", "4a", 0.2199, 0.3683, 0.7276], ["O", "4a", 0.2475, 0.0732, 0.3688], ["O", "4a", 0.2622, 0.4482, 0.2377], ["O", "4a", 0.2879, 0.1059, 0.8517], ["O", "4a", 0.387, 0.2472, 0.1061]], "relaxed_in": "r²SCAN+rVV10", "starting_structure": "a measured one, of the deuterated compound, from the Crystallography Open Database"}, "ground_state": {"method": "r²SCAN+rVV10", "program": "dft", "energy_above_hull_meV_per_atom": 0, "magnetic_order": "none"}, "notes_on_the_results": {"notes": ["The bands have a gap of 6.23 eV, against a gap of 6.23 eV without spin–orbit coupling.", "Within 0.3 eV of their bottom, the conduction bands have minima at Γ (one valley).", "A null Seebeck coefficient at one doping is where the Fermi level would lie over 0.5 eV beyond the gap, which wasn't calculated."]}, "run_times": {"this_property": ["r²SCAN single point (26 atoms, 40 k-points): 12 s on 4 vCPUs (AMD EPYC).", "r²SCAN single point (26 atoms, 162 k-points): 13 s on 16 vCPUs (AMD EPYC).", "r²SCAN single point with band energies, 2 runs (26 atoms, 40 k-points): 7 s (bands at 38 k-points) and 18 s (bands at 112 k-points) on 16 vCPUs (AMD EPYC).", "r²SCAN+SOC single point with band energies, 3 runs (26 atoms, 40 k-points): from 29 s (bands at 42 k-points) to 50 s (bands at 78 k-points) on 16 vCPUs (AMD EPYC), summing to 1.9 min.", "BoltzTraP2, band interpolation and Boltzmann transport (26 atoms, 22 bands, 140 irreducible k-points): 9 s on 4 vCPUs (AMD EPYC).", "BoltzTraP2, band interpolation and search for valleys (26 atoms, 22 bands, 140 irreducible k-points): 3 s on 4 vCPUs (AMD EPYC).", "Together these used 42 vCPU-minutes."]}}